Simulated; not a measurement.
{"formula": "EuPt2Si2", "space_group": "P4/nmm", "property": "magnetic ordering temperature, exchange couplings and magnons", "method": {"name": "r²SCAN+U (U = 5.4 eV on Eu) linear response, with a classical Monte Carlo", "program": "The DFT code and UppASD 6.0.2"}, "notes": ["These values belong to the calculated collinear order, which may well not be the real one, and another order would have others.", "The spins are turned slightly, with all the electrons free to relax, and the energy is mapped on E = −Σ J e·e over pairs of unit vectors, so a positive J favours parallel spins.", "The model leaves out anisotropy, which can hold a collinear order against a small gain.", "The Curie–Weiss temperature is much rougher than an ordering temperature, and can have the wrong sign where couplings compete.", "A coupling's neighbours are the number of such pairs that an atom of its first site has, on average.", "The values leave out spin–orbit coupling.", "The remaining notes are on the crystal's structure and ground state.", "r²SCAN puts Eu's filled 4f levels too high, which narrows the gap of a compound of divalent Eu or closes it, and its volume can be 5% too small. It also binds trivalent Eu too weakly, by about 0.6 eV for each Eu atom beyond its usual error, in our test against measurement.", "r²SCAN can choose the wrong magnetic order in a metal."], "caution": "Some of these results are doubtful; see the notes after them.", "structure": {"origin_choice": 2, "cell": {"a": 4.241, "c": 9.887}, "sites": [["Eu", "2c", 0.25, 0.25, 0.2556], ["Pt", "2a", 0.75, 0.25, 0], ["Pt", "2c", 0.25, 0.25, 0.6232], ["Si", "2b", 0.75, 0.25, 0.5], ["Si", "2c", 0.25, 0.25, 0.8695]], "relaxed_in": "r²SCAN", "starting_structure": "a calculated one from the Open Quantum Materials Database"}, "values": {"neel_temperature_K": null, "mean_field_temperature_K": null, "curie_weiss_temperature_K": -21, "model_keeps_the_order": false, "magnon_bandwidth_meV": null, "mean_spins_with_what_they_induce_μB": {"Eu": 7.11}, "chief_couplings": [{"pair": "Eu–Eu", "distance_Å": 4.24, "neighbours": 4, "spins": "opposed", "J_meV": -1.54}, {"pair": "Eu–Eu", "distance_Å": 5.69, "neighbours": 2, "spins": "parallel", "J_meV": -0.08}, {"pair": "Eu–Eu", "distance_Å": 5.69, "neighbours": 2, "spins": "opposed", "J_meV": -0.04}, {"pair": "Eu–Eu", "distance_Å": 8.27, "neighbours": 8, "spins": "half opposed", "J_meV": -0.18}, {"pair": "Eu–Eu", "distance_Å": 8.48, "neighbours": 4, "spins": "parallel", "J_meV": 0.12}, {"pair": "Eu–Eu", "distance_Å": 9.48, "neighbours": 8, "spins": "opposed", "J_meV": 0.06}, {"pair": "Eu–Eu", "distance_Å": 10.32, "neighbours": 4, "spins": "half opposed", "J_meV": 0.12}]}, "ground_state": {"method": "r²SCAN", "program": "dft", "energy_above_hull_meV_per_atom": 0, "magnetic_order": "antiferromagnetic"}, "notes_on_the_results": {"notes": ["Europium's couplings are weak, so they can be sensitive to the PAW data, to the U, and to the orbitals on which that acts, which here are orthogonalised pseudo-atomic ones.", "In this calculation it is a metal.", "All of one atom's couplings add up to: Eu +7.52 meV. In such a sum each counts as positive where it favours this order. The model fades them out between 12 and 24 Å, and each sum is of the faded ones, though the chief couplings are given whole. Pairs that the crystal's symmetry relates have different couplings in this order, which no Heisenberg model on a rigid lattice would give. The couplings are therefore averaged, and then add up to: Eu +8.15 meV. In the model, parallel spins lie 6.8 meV per spin above this order, with the structure held.", "In the model this order is stable against every small turn, so no spiral, canting or other order lies lower. That is for the averaged couplings. With those that were calculated, a small turn lowers this order's energy markedly, so a canted state or another order may lie lower.", "In a classical Monte Carlo (UppASD) it orders at 24 K, against 32 K in mean field.", "Magnons, by UppASD's linear spin-wave theory without anisotropy: their band is 2.7 meV wide, and the lowest branch's long waves travel at up to 1.5 km/s. Another branch, with little or no gap, reaches 1.7 km/s, by the same theory in our own scripts. The second is taken as the magnons' speed. But the long waves depend too much on distant couplings for that to be given as a value. The higher magnons would be broadened by the electrons' spin flips.", "Since the couplings that were calculated leave this order far from stable, neither its ordering temperatures nor its magnons count as values.", "The response is on a k-mesh of 360 points, with a smearing of 0.1 eV.", "A metal's distant couplings converge slowly. In our test on 142 metals of up to 16 atoms, by the force theorem, a k-mesh 1.5 times as fine, with the couplings faded out by 36 Å, changed the mean-field temperature by a median 1%. It changed those stiffnesses and magnon speeds that we would give as values by a median 3%, and one in ten by over 14%, and it reversed the order's stability against small turns in 9 of the metals.", "The remaining notes are on the crystal's structure and ground state.", "Spin–orbit coupling takes the ground state's density of states at the Fermi level from 0.68 to 0.96 per eV per atom. So large a change may come from a sharp peak, and is then unreliable."]}, "run_times": {"this_property": ["r²SCAN+U single point (20 atoms, 48 k-points, spin-polarised, light settings): 31 s on 4 vCPUs (AMD EPYC).", "r²SCAN+U single point with exchange couplings (20 atoms, 360 k-points, spin-polarised): 6.1 min on 60 vCPUs (Intel Xeon).", "UppASD, classical Heisenberg Monte Carlo temperature scan with the model's ground state and spin waves (4 spins and 1,324 couplings per cell, supercells of some thousands of spins): 5.1 min on 2 vCPUs (AMD EPYC).", "Together these used 6.3 vCPU-hours."]}}